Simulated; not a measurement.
{"reaction": "[Pd(OH)₄(H₂O)₂] + 2 H⁺ + 2 e⁻ ⇌ [Pd(OH)₂(H₂O)₂] + 2 H₂O", "what": "Reduction of Pd(IV) with only water's ligands, at a net charge of 0, to Pd(II), with a proton for each electron", "about": "An equilibrium in water at 25 °C and infinite dilution, of the sort that decides what wet etches, cleans and polishes dissolve and keep in solution. A complex here has one central atom, and is given in its lowest form found, with whatever number of bound waters that has. Ions and ligands are crossed to fill series, so many of these species would really precipitate, polymerise or react further, or form too slowly to be seen, and none of that is considered.", "series": ["Reduction of M(IV) with only water's ligands, at a net charge of 0, to M(II), with a proton for each electron", "Reduction of Pd(IV) with only water's ligands, at a net charge of q, to Pd(II), with a proton for each electron"], "method": {"solvent": "There are two models of the water, both inside a continuum. The fuller one gives each solute 12 explicit outer waters, beyond any that are bound to its centre. The other has no outer waters. The continuum has no hydrogen bonds, and hydrates small or highly charged ions too weakly, so without outer waters a reaction that neutralises charge is often too favourable by many powers of ten.", "structures": "The learned potential OrbMol-v2, with a cheap continuum and corrections from DFT, searched the number of bound waters, the donors, the protons' places, the shape and the conformation. The lowest forms were then relaxed in B3LYP-D4 by PySCF, in C-PCM water with SMD's radii, with def2-SVP on H to F, def2-TZVP on heavier atoms (less the main groups' f functions), and diffuse functions on N, chalcogens and halogens. They were ranked by their free energy in ωB97M-V, the main method, less 8 kJ/mol for each bound water, which is our estimate of its gain from outer waters. The lowest was given outer waters, as were any close second and any likely form with one or two more bound waters, which may last only among outer ones. The lowest of those was then taken, by that method and the potential's vibrations, or by DFT's own where those were in doubt. It's used in every method. The model with no outer waters uses the form from which that cluster was begun, which needn't be its own lowest. Except under its clusters, a species is described below as it is with no outer waters.", "outer_waters": "The learned potential searched about 250 arrangements of the outer waters on that form, and B3LYP-D4 relaxed the whole of the likeliest cluster in which the solute keeps its protons and ligands. Its vibrations are from one-sided differences of DFT's forces, less the potential's estimate of their anharmonic error. A solute X has the chemical potential of X(H₂O)₁₂, less that of (H₂O)₁₂ at a twelfth of the liquid's concentration. One minimum so stands for the liquid's many arrangements. Bound waters may come off as it relaxes, which leaves more than 12 outer ones, and those further ones are subtracted at water's own chemical potential. The solute's conformation isn't searched again among the waters, so it may keep an inner hydrogen bond that they would really open. A free ligand, or an ion with only water's ligands, usually has the mean of two or three independent searches. Any CCSD(T) value with outer waters is ωB97M-V's, plus what CCSD(T) changes in the reaction without them, in which each proton is for this counted as H₃O⁺ less H₂O. There is none if a species has another form among the waters.", "free_energies": "All methods share the terms for nuclear motion: a rigid rotor with B3LYP-D4's unscaled harmonic vibrations, from differences of its forces, with Grimme's free-rotor entropy for modes under about 100 cm⁻¹. Small imaginary wavenumbers, which waters' nearly free turns often give, count as real. The terms include the spin's multiplicity and the symmetry number, which for a complex and its clusters is that of its donors on the nearest ideal polyhedron, halved if it's chiral and its ligand isn't. A linear complex has the whole molecule's, if that is larger. Other forms, conformers and orbital degeneracy aren't counted. Solutes are at 1 mol/L, and water is the pure liquid.", "energies": "Final energies are single points by PySCF, in the def2-TZVPD basis with density fitting, in SMD's continuum of water at 25 °C, with SMD18's radii for Br and I and at least 2 Å for each metal. Elements past Kr have def2's scalar-relativistic core potentials, and there is no other relativity, no spin–orbit coupling and no counterpoise correction. The second continuum is C-PCM, with 1.2 times the van der Waals radii (1.32 Å for H, and at least 2.4 Å for metals) and no surface tensions. The values in a vacuum are on the same structures. There most ions with two or more negative charges don't bind their last electrons, which only the basis holds in. CCSD(T) is a composite estimate of its basis limit in a vacuum, with ωB97M-V's solvation energy added: Hartree–Fock in quadruple zeta, MP2's correlation extrapolated from triple and quadruple zeta (both by PySCF), and Psi4's DLPNO-CCSD(T) less its local MP2 in triple zeta, with its normal cut-offs, but for a tight one on pairs and looser ones on triples. The bases are jun-cc-pV(n+d)Z for H, B to F and Al to Cl, cc-pwCVnZ for the d block, and aug-cc-pwCVnZ less its highest diffuse shell for the heavier p block, with core potentials from Cu on. The d block's outer cores and the heavier p block's d shells are correlated, and other cores are frozen. On 14 small reactions of ours, the local approximation was 0.014 eV (0.6% of their mean size) from canonical CCSD(T) on average, and at most 0.04 eV (3%), and bound every complex a little too weakly.", "water": "With outer waters, a water molecule's chemical potential is the step from (H₂O)₁₂ to (H₂O)₁₃, by the means of about 16 searches of each. Without them, it's that of one molecule in the continuum, at 55.34 mol/L.", "electrons": "The electron is at the standard hydrogen electrode, with H₂ gas at 1 bar calculated in the same method.", "properties": "Charges, spins and Wiberg's bond orders are of ωB97M-V's orbitals in SMD, in intrinsic atomic orbitals that are built on the free atoms' Hartree–Fock orbitals. The frontier levels are that calculation's too, where the lowest empty one is often a diffuse state, and the dipole is about the centre of mass.", "tests": "Of 464 species that were searched again with twice the starts, 13 came out over 14 kJ/mol lower with outer waters, which is 2.5 powers of ten in a constant, and 13 as much higher. The largest fall was 25 kJ/mol. Of 925 searches of outer waters on ions that had several, 1 ended over 25 kJ/mol above their middle one, or the lower of two. Such a stray is left out, but wouldn't be noticed in a complex with a ligand, which nearly always has only one. In 189 reactions with no outer waters, ωB97M-V/def2-QZVPPD was 2.9 kJ/mol from the main method on average (4.2% of their free energies' mean size). In 189 reactions with no outer waters, ωB97M-V by Psi4 was 0.9 kJ/mol from the main method on average (1.3% of their free energies' mean size).", "runs": "The runs below include those on rival forms, whose warnings needn't apply to the forms that are used."}, "results": [{"model": "with 12 outer waters", "equation": "[Pd(OH)₄(H₂O)₂] + 2 H⁺ + 2 e⁻ ⇌ [Pd(OH)₂(H₂O)₂] + 2 H₂O", "known_error": "Against 76 potentials that were measured, or follow from measured constants, ωB97M-V's values with 12 outer waters were 0.20 V off on average (34% of their mean size), with a mean error of +0.12. The other methods' average misses were: PBE0-D3(BJ) 0.19, r²SCAN-D4 0.31, CCSD(T) 0.08 (on 12). Between like-charged cases that differ only in the ion or the ligand, the 104 changes were off by 35% of their measured mean size, and 96% of the 83 of 0.2 V or more had the right sign. Within one oxidation state, the 46 changes were off by 14% of their measured mean size, and 100% of the 35 of 0.2 V or more had the right sign. The check of ωB97M-V, whose marks were 0.3 V, 50% and 85%, was passed. For the 4 with this case's charges, the mean error was +0.08. For the 47 with only water's ligands, the mean error was +0.14, with a standard deviation of 0.27. Too few have this ion to give an error for those.", "scatter": "Independent searches of one solute's outer waters scatter by about 6 kJ/mol, which here is a standard deviation of about 0.02 in the value.", "standard potential against the hydrogen electrode, in V": {"ωB97M-V": 1.59, "PBE0-D3(BJ)": 1.53, "r²SCAN-D4": 1.08, "CCSD(T)": 1.52}, "agreement": "The 4 methods agree in sign, and span 0.51, or 32% of ωB97M-V's value. They share the structures and the model of the water, whose errors aren't in that spread."}, {"model": "with no outer waters", "equation": "[Pd(OH)₄(H₂O)₂] + 2 H⁺ + 2 e⁻ ⇌ [Pd(OH)₂(H₂O)₂] + 2 H₂O", "known_error": "Against 76 potentials that were measured, or follow from measured constants, ωB97M-V's values with no outer waters were 0.47 V off on average (83% of their mean size), with a mean error of +0.43. The other methods' average misses were: PBE0-D3(BJ) 0.36, r²SCAN-D4 0.27, LC-ωPBE-D3(BJ) 0.44, CCSD(T) 0.29 (on 12). Between like-charged cases that differ only in the ion or the ligand, the 104 changes were off by 29% of their measured mean size, and 99% of the 83 of 0.2 V or more had the right sign. Within one oxidation state, the 46 changes were off by 18% of their measured mean size, and 100% of the 35 of 0.2 V or more had the right sign. The check of ωB97M-V, whose marks were 0.3 V, 50% and 85%, was missed. For the 4 with this case's charges, the mean error was +0.25. For the 47 with only water's ligands, the mean error was +0.43, with a standard deviation of 0.37. Too few have this ion to give an error for those.", "standard potential against the hydrogen electrode, in V": {"ωB97M-V": 1.66, "PBE0-D3(BJ)": 1.55, "r²SCAN-D4": 1.12, "LC-ωPBE-D3(BJ)": 1.71, "CCSD(T)": 1.58}, "agreement": "The 5 methods agree in sign, and span 0.59, or 36% of ωB97M-V's value. They share the structures and the model of the water, whose errors aren't in that spread.", "in_another_continuum": {"ωB97M-V in C-PCM": 1.64}}], "change_per_unit_of_pH_V": -0.059, "free_energy's_parts_kJ_per_mol, with H₂ as the reductant": {"ωB97M-V energy in a vacuum": -253.6, "ωB97M-V SMD solvation": -56.5, "B3LYP-D4 nuclear motion, with spin and symmetry": -9.6, "total with no outer waters": -319.8, "ωB97M-V change to the model with outer waters": 12.0, "total with 12 outer waters": -307.7}, "species": [{"species": "[Pd(OH)₄(H₂O)₂]", "spin": "singlet", "spins_tried": ["singlet"], "coordination_number": 6, "shape": "octahedral", "opposite_each_other": ["H₂O and OH", "H₂O and OH", "OH and OH"], "bonds_to_the_centre": [{"donor": "OH", "B3LYP-D4_lengths_Å": [1.934, 1.935, 1.991, 1.994], "ωB97M-V_bond_orders": [0.61, 0.61, 0.45, 0.45]}, {"donor": "H₂O", "B3LYP-D4_lengths_Å": [2.117, 2.121], "ωB97M-V_bond_orders": [0.22, 0.21]}], "ωB97M-V_charges_e": {"Pd": 1.65, "OH, on average": -0.5, "H₂O, on average": 0.17}, "most_positive_proton": {"on": "O", "ωB97M-V_charge_e": 0.445, "B3LYP-D4_bond_length_Å": 0.974}, "ωB97M-V_levels_eV": {"highest filled": -10.161, "lowest empty": -0.983}, "ωB97M-V_dipole_D": 6.0, "ωB97M-V_SMD_solvation_energy_kJ_per_mol": -144.0, "CCSD_T1_diagnostic": 0.0202, "B3LYP-D4_zero_point_energy_kJ_per_mol": 273.0, "symmetry_number": 2, "searched": {"relaxations by the learned potential": 264, "constitutions ranked by DFT": 7, "forms that DFT began to relax": 5}, "B3LYP-D4_harmonic_wavenumbers_cm⁻¹": "68 84 141 164 168 174 192 203 208 220 238 244 249 262 317 371 378 514 524 588 590 639 642 742 757 893 939 1002 1018 1573 1583 3704 3709 3720 3731 3763 3770 3780 3782", "B3LYP-D4_atoms_Å": "Pd 0.000 0.000 0.000; O 0.552 1.208 1.407; O 1.887 -0.456 -0.442; O -1.930 0.390 0.316; O -0.058 -1.456 1.271; O 0.051 1.646 -1.337; O -0.592 -1.247 -1.605; H 0.574 0.653 2.206; H 2.433 0.078 0.158; H -1.980 0.816 1.187; H 0.839 -1.833 1.221; H 0.470 1.402 -2.182; H -0.862 1.907 -1.560; H 0.052 -1.966 -1.741; H -1.438 -1.690 -1.407", "its_clusters_with_outer_waters": [{"hydrogen_bonds_given_to_the_outer_waters": 7, "hydrogen_bonds_taken_from_them": 7, "ωB97M-V_charge_on_them_e": -0.04, "B3LYP-D4_bonds_to_the_centre_Å": {"OH": [1.957, 1.967, 2.004, 2.008], "H₂O": [2.072, 2.074]}, "ωB97M-V_chemical_potential_less_that_with_no_outer_waters_kJ_per_mol": -27.4}, {"hydrogen_bonds_given_to_the_outer_waters": 6, "hydrogen_bonds_taken_from_them": 6, "ωB97M-V_charge_on_them_e": 0.0, "B3LYP-D4_bonds_to_the_centre_Å": {"OH": [1.948, 1.951, 2.002, 2.006], "H₂O": [2.082, 2.086]}, "ωB97M-V_chemical_potential_less_that_with_no_outer_waters_kJ_per_mol": -28.6}, {"hydrogen_bonds_given_to_the_outer_waters": 8, "hydrogen_bonds_taken_from_them": 7, "ωB97M-V_charge_on_them_e": 0.0, "B3LYP-D4_bonds_to_the_centre_Å": {"OH": [1.946, 1.949, 1.982, 2.03], "H₂O": [2.086, 2.106]}, "ωB97M-V_chemical_potential_less_that_with_no_outer_waters_kJ_per_mol": -18.8}], "the_first_cluster's_B3LYP-D4_atoms_Å": "Pd 0.000 0.000 0.000; O 0.783 1.724 0.492; O 1.810 -0.812 -0.283; O -1.839 0.760 0.272; O -0.064 -0.598 1.873; O 0.020 0.660 -1.964; O -0.832 -1.782 -0.659; H 0.639 1.841 1.456; H 2.449 -0.073 -0.375; H -1.778 1.410 0.990; H 0.734 -1.147 2.030; H 0.240 -0.100 -2.607; H -0.909 0.939 -2.204; H -0.354 -2.595 -0.298; H -1.778 -1.829 -0.361; O 2.126 -2.385 1.812; H 2.993 -2.432 2.238; H 2.224 -1.789 1.017; O 0.072 1.692 3.282; H 0.007 0.771 2.920; H 0.820 1.672 3.897; O -2.078 -2.303 2.587; H -1.338 -1.701 2.312; H -1.712 -3.197 2.506; O 0.546 -3.900 0.079; H 1.100 -3.576 0.821; H 1.136 -3.801 -0.700; O -3.770 -1.223 -2.453; H -4.696 -1.311 -2.725; H -3.750 -1.450 -1.497; O 2.056 -2.811 -2.009; H 2.045 -2.030 -1.383; H 2.988 -2.981 -2.209; O -2.580 1.298 -2.216; H -3.049 0.460 -2.431; H -2.466 1.249 -1.229; O -3.968 3.516 -3.092; H -3.497 2.718 -2.753; H -4.775 3.568 -2.560; O -1.894 -2.486 -4.027; H -2.581 -2.087 -3.442; H -1.840 -3.415 -3.755; O 0.526 -1.230 -3.677; H 1.102 -1.874 -3.203; H -0.336 -1.698 -3.805; O -3.353 -1.439 0.292; H -2.960 -0.532 0.399; H -3.118 -1.890 1.135; O 3.318 1.617 -0.376; H 2.426 1.802 0.022; H 3.941 1.669 0.364"}, {"species": "[Pd(OH)₂(H₂O)₂]", "spin": "singlet", "spins_tried": ["singlet"], "coordination_number": 4, "shape": "square planar", "opposite_each_other": ["H₂O and OH", "H₂O and OH"], "bonds_to_the_centre": [{"donor": "OH", "B3LYP-D4_lengths_Å": [1.973, 1.974], "ωB97M-V_bond_orders": [0.51, 0.51]}, {"donor": "H₂O", "B3LYP-D4_lengths_Å": [2.125, 2.125], "ωB97M-V_bond_orders": [0.22, 0.22]}], "ωB97M-V_charges_e": {"Pd": 0.95, "H₂O, on average": 0.15, "OH, on average": -0.62}, "most_positive_proton": {"on": "O", "ωB97M-V_charge_e": 0.441, "B3LYP-D4_bond_length_Å": 0.973}, "ωB97M-V_levels_eV": {"highest filled": -9.248, "lowest empty": 0.516}, "ωB97M-V_dipole_D": 7.58, "ωB97M-V_SMD_solvation_energy_kJ_per_mol": -138.9, "CCSD_T1_diagnostic": 0.0218, "B3LYP-D4_zero_point_energy_kJ_per_mol": 199.0, "symmetry_number": 2, "searched": {"relaxations by the learned potential": 264, "constitutions ranked by DFT": 4, "forms that DFT began to relax": 6}, "B3LYP-D4_harmonic_wavenumbers_cm⁻¹": "86 111 120 136 143 149 183 188 249 359 368 511 541 564 566 684 690 859 979 1587 1590 3724 3726 3782 3786 3797 3798", "B3LYP-D4_atoms_Å": "Pd 0.000 0.000 0.000; O -0.039 -0.844 -1.950; O 1.968 0.061 -0.123; O -0.064 0.835 1.787; O -2.117 -0.169 0.073; H 0.817 0.793 2.189; H -2.560 0.385 -0.593; H -0.316 -1.777 -1.946; H 2.309 0.679 0.543; H 0.848 -0.843 -2.349; H -2.459 0.138 0.931", "its_clusters_with_outer_waters": [{"hydrogen_bonds_given_to_the_outer_waters": 6, "hydrogen_bonds_taken_from_them": 5, "ωB97M-V_charge_on_them_e": 0.0, "B3LYP-D4_bonds_to_the_centre_Å": {"OH": [1.995, 1.999], "H₂O": [2.095, 2.096]}, "ωB97M-V_chemical_potential_less_that_with_no_outer_waters_kJ_per_mol": -28.2}, {"hydrogen_bonds_given_to_the_outer_waters": 6, "hydrogen_bonds_taken_from_them": 5, "ωB97M-V_charge_on_them_e": -0.02, "B3LYP-D4_bonds_to_the_centre_Å": {"OH": [1.995, 1.997], "H₂O": [2.089, 2.102]}, "ωB97M-V_chemical_potential_less_that_with_no_outer_waters_kJ_per_mol": -32.7}, {"hydrogen_bonds_given_to_the_outer_waters": 6, "hydrogen_bonds_taken_from_them": 4, "ωB97M-V_charge_on_them_e": 0.02, "B3LYP-D4_bonds_to_the_centre_Å": {"OH": [1.996, 2.003], "H₂O": [2.087, 2.096]}, "ωB97M-V_chemical_potential_less_that_with_no_outer_waters_kJ_per_mol": -32.0}], "the_first_cluster's_B3LYP-D4_atoms_Å": "Pd 0.000 0.000 0.000; O -0.154 -1.638 -1.296; O 1.987 -0.093 -0.151; O 0.070 1.537 1.276; O -2.091 -0.066 0.138; H 0.983 1.881 1.332; H -2.470 0.611 -0.488; H -0.640 -2.331 -0.784; H 2.396 0.718 0.202; H 0.752 -1.996 -1.520; H -2.428 0.231 1.032; O 2.845 2.086 1.510; H 3.081 1.498 2.271; H 3.419 2.863 1.578; O 2.422 -2.162 -1.772; H 2.734 -2.861 -1.153; H 2.485 -1.328 -1.239; O 3.242 -3.910 0.266; H 2.954 -3.225 0.923; H 2.630 -4.651 0.392; O -0.111 -2.380 2.753; H -0.330 -1.462 3.039; H -0.706 -2.572 1.996; O -0.573 0.263 3.491; H -0.235 0.788 2.699; H -0.127 0.624 4.271; O 2.430 -1.832 1.855; H 2.272 -1.198 1.097; H 1.521 -2.068 2.170; O 3.232 0.223 3.483; H 2.990 -0.583 2.958; H 4.144 0.072 3.774; O -1.739 -2.902 0.497; H -2.268 -2.088 0.411; H -2.363 -3.659 0.394; O -3.036 0.928 2.456; H -2.263 0.706 3.024; H -2.848 1.840 2.150; O -2.946 2.047 -1.269; H -3.909 2.141 -1.326; H -2.672 2.606 -0.499; O -1.987 3.147 1.036; H -1.130 2.622 1.112; H -1.764 4.070 1.227; O -3.377 -5.093 0.222; H -3.619 -5.255 -0.704; H -4.228 -5.003 0.681"}], "run_times": ["a search by a learned potential (OrbMol-v2, with a cheap continuum), with single points by B3LYP-D4 in C-PCM water in PySCF, 3 runs (3 to 15 atoms): 18 to 117 s each on 8 vCPUs (AMD EPYC).", "relaxation of the likeliest forms by B3LYP-D4 in C-PCM water, in PySCF (15 atoms): 440 s on 8 vCPUs (AMD EPYC).", "a search by a learned potential (OrbMol-v2, with a cheap continuum), with single points and forces by B3LYP-D4 in C-PCM water in PySCF, 2 runs (11 to 15 atoms): 120 to 166 s each on 8 vCPUs (AMD EPYC).", "relaxation of the likeliest forms by B3LYP-D4 in C-PCM water, in PySCF, 2 runs (3 to 11 atoms): 17 to 406 s each on 4 vCPUs (AMD EPYC).", "vibrations by B3LYP-D4 in C-PCM water, in PySCF, 3 runs (2 to 11 atoms): 5 to 169 s each on 4 vCPUs (AMD EPYC).", "def2-TZVPD single points in PySCF, in four functionals in SMD water, and in ωB97M-V also in C-PCM and a vacuum, 7 runs (2 to 15 atoms): 5 to 338 s each on 4 vCPUs (AMD EPYC).", "vibrations by B3LYP-D4 in C-PCM water, in PySCF (15 atoms): 154 s on 16 vCPUs (AMD EPYC).", "a search of outer waters by a learned potential (OrbMol-v2, with a cheap continuum), 6 runs (47 to 51 atoms): 426 to 887 s each on 32 vCPUs (AMD EPYC, Intel Xeon).", "relaxation with outer waters by B3LYP-D4 in C-PCM water, in PySCF, 6 runs (47 to 51 atoms): 473 to 1,142 s each on 16 vCPUs (AMD EPYC).", "vibrations with outer waters by B3LYP-D4 in C-PCM water, in PySCF, 12 runs (47 to 51 atoms): 890 to 2,761 s each on 32 vCPUs (AMD EPYC, Intel Xeon).", "def2-TZVPD single points in PySCF, in three functionals in SMD water, 6 runs (47 to 51 atoms): 855 to 1,622 s each on 16 vCPUs (AMD EPYC, Intel Xeon).", "relaxation by B3LYP-D4 in C-PCM water, in PySCF (2 atoms): 17 s on 4 vCPUs (AMD EPYC)."]}